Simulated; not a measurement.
{"formula": "Ca2CdUS6", "space_group": "R3", "property": "spin–orbit splittings at the band edges", "method": {"name": "r²SCAN with spin–orbit coupling", "program": "dft", "known_error": "In our tests on 11 semiconductors with no atom heavier than tellurium, r²SCAN's split-off energies were typically 5% under the measured ones (in Carrier and Wei, arXiv:cond-mat/0403409), while its gaps are usually too narrow, and its spin splittings have had only one test against measurement (Sakano et al., arXiv:1205.3005)."}, "notes": ["The bands, and so the gap, were made self-consistent with spin–orbit coupling, with no atom moved.", "Coordinates of k are in the reciprocal axes of the conventional cell.", "The remaining notes are on the crystal's structure and ground state.", "The gap in r²SCAN+rVV10 is typically 20 to 30% too narrow, by our tests.", "With spin–orbit coupling a gap in r²SCAN+rVV10 is usually too narrow, so it needn't be nearer the real one than the gap without."], "caution": "Some of these results are doubtful; see the notes after them.", "values": {"r²SCAN_gap_without_the_coupling_eV": 1.31, "r²SCAN_gap_with_the_coupling_eV": 1.11, "valence_top_at": "near k = (0.58, −0.25, 0.21)", "conduction_bottom_at": "near k = (0, 0, 1)", "valence_spin_splitting_meV": 31, "conduction_spin_splitting_meV": 23, "conduction_spin_splitting_coefficient_α_eV_Å": 0.07}, "structure": {"cell": {"a": 6.858, "c": 17.942}, "sites": [["Ca", "3a", 0, 0, 0], ["Ca", "3a", 0, 0, 0.4895], ["Cd", "3a", 0, 0, 0.205], ["U", "3a", 0, 0, 0.6947], ["S", "9b", 0.0002, 0.385, 0.4385], ["S", "9b", 0.0532, 0.6923, 0.2731]], "relaxed_in": "r²SCAN+rVV10", "starting_structure": "a calculated one from the Alexandria database"}, "ground_state": {"method": "r²SCAN+rVV10", "program": "dft", "energy_above_hull_meV_per_atom": 119, "magnetic_order": "none"}, "notes_on_the_results": {"notes": ["r²SCAN's gap with the coupling, 1.11 eV, is well under HSE06's with spin–orbit coupling, 2.03, which can make the spin splittings many times too large.", "Without the coupling, the conduction edge at the zone-boundary point k = (0.5, 0, 0.5) has three levels within 437 meV. With it, the second pair of levels there lies 403 meV higher than the first, and the third 676 meV higher. The closest fit to one threefold level has a split-off energy of 427 meV. That doesn't count as a value, since they may be unrelated f levels of U.", "Without the coupling, the valence edge isn't a threefold level that lies clear of the other bands, so it gets no split-off energy.", "Spins at the valence edge: the band's two branches lie 31 meV apart. The edge is a valley away from the k-points at which time reversal makes them meet, so it has no linear coefficient. Of such points the band comes nearest to the edge at the zone-boundary point k = (0.5, 0, 0.5), 59 meV lower, near which its branches part by 2αk, with α of 0.19 eV Å roughly along [1 −3 2], 0.12 roughly along [0 3 1], and next to nothing at right angles to both.", "Spins at the conduction edge: the band's two branches lie 23 meV apart. The edge lies 0.175 Å⁻¹ from the zone-boundary point k = (0, 0, 1.5), where time reversal makes them meet, and 7.4 meV lower than the band there. Near that point they part by 2αk, with a linear coefficient α of 0.07 eV Å along [0 0 1] and under 0.05 across it. The spins point towards the point or away from it, in a radial pattern, one way where k lies along [0 0 1] and the other way where it lies across that. Their component along any one axis makes up at most 80% of their squared length, with each direction of k weighted by its splitting squared. But the spin–orbit field that splits the branches keeps less to one axis than the spins do, since they follow it more fully along some axes than along others. The field's share, which is the largest α² over the sum of α² along α's three principal axes, is 65%, and counts as the overall share. Rashba's pattern makes up 5% of the spins' squared length, with the same weights."]}, "run_times": {"this_property": ["r²SCAN single point, 2 runs (10 atoms): 13 s (50 k-points) and 29 s (196 k-points) on 4 vCPUs (Intel Xeon).", "r²SCAN single point with band energies, 3 runs (10 atoms, 50 k-points): from 21 s (bands at 30 k-points) to 33 s (bands at 42 k-points) on 4 vCPUs (Intel Xeon), summing to 80 s.", "r²SCAN+SOC single point with band energies (10 atoms, 50 k-points, with a search for the band edges over many further k-points): 53 s on 16 vCPUs (Intel Xeon).", "Together these used 22 vCPU-minutes."]}}